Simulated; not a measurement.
{"formula": "Cs2TlI5", "space_group": "I4mm", "property": "spin–orbit splittings at the band edges", "method": {"name": "r²SCAN with spin–orbit coupling", "program": "dft", "known_error": "In our tests on 11 semiconductors with no atom heavier than tellurium, r²SCAN's split-off energies were typically 5% under the measured ones (in Carrier and Wei, arXiv:cond-mat/0403409), while its gaps are usually too narrow, and its spin splittings have had only one test against measurement (Sakano et al., arXiv:1205.3005)."}, "notes": ["The bands, and so the gap, were made self-consistent with spin–orbit coupling, with no atom moved.", "Coordinates of k are in the reciprocal axes of the conventional cell."], "caution": "The crystal's structure or ground state is in some doubt; see the notes after the results.", "values": {"r²SCAN_gap_without_the_coupling_eV": 0.74, "r²SCAN_gap_with_the_coupling_eV": 0.68, "valence_top_at": "near k = (0.25, 0, 0)", "conduction_bottom_at": "Γ", "valence_spin_splitting_meV": 110, "valence_spin_splitting_coefficient_α_eV_Å": 0.72, "conduction_spin_splitting_meV": 0, "conduction_spin_splitting_coefficient_α_eV_Å": 0.16}, "structure": {"cell": {"a": 8.732, "c": 10.544}, "sites": [["Cs", "4b", 0, 0.5, 0], ["Tl", "2a", 0, 0, 0.2011], ["I", "2a", 0, 0, 0.9331], ["I", "8c", 0.2343, 0.2343, 0.2544]], "relaxed_in": "r²SCAN+rVV10", "starting_structure": "a calculated one from the Alexandria database"}, "ground_state": {"method": "r²SCAN+rVV10", "program": "dft", "energy_above_hull_meV_per_atom": 54, "magnetic_order": "none"}, "notes_on_the_results": {"notes": ["Without the coupling, neither edge is a threefold level that lies clear of the other bands, so no split-off energy is given.", "Spins at the valence edge: the band's two branches lie 107 meV apart. The edge lies 0.180 Å⁻¹ from Γ, where time reversal makes them meet, and 52 meV higher than the band there. Near Γ they part by 2αk, with a linear coefficient α of 0.72 eV Å across [0 0 1] and next to nothing along it. The two branches carry next to no spin. What they have is about 7% of a full spin, and its share on one axis, 50%, doesn't count.", "Spins at the conduction edge: the band's two branches lie within 1 meV of each other. Near Γ they part by 2αk, with a linear coefficient α of 0.16 eV Å across [0 0 1] and next to nothing along it. The spins circle round the point at right angles to k, in Rashba's pattern. Their component along any one axis makes up at most 50% of their squared length, with each direction of k weighted by its splitting squared. Rashba's pattern makes up 100% of the spins' squared length, with the same weights.", "The remaining notes are on the crystal's structure and ground state.", "At its size, the gap in r²SCAN+rVV10 is typically 20 to 40% too narrow, by our tests, and can be under half the real one."]}, "run_times": {"this_property": ["r²SCAN single point, 2 runs (8 atoms): 15 s (3×3×3 k-mesh) and 21 s (5×5×5 k-mesh) on 4 vCPUs (Intel Xeon).", "r²SCAN single point with band energies, 2 runs (8 atoms, 75 k-points): 30 s (bands at 16 k-points) and 41 s (bands at 60 k-points) on 4 vCPUs (Intel Xeon).", "r²SCAN+SOC single point with band energies (8 atoms, 45 k-points, with a search for the band edges over many further k-points): 25 s on 16 vCPUs (AMD EPYC).", "Together these used 14 vCPU-minutes."]}}